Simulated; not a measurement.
{"material": "amorphous Ti₀.₆Si₀.₄O₂ on InGaAs₂", "family": "amorphous insulators on silicon, germanium and other cubic channels", "design": {"channel": "InGaAs2", "host": "Ti", "guest": "Si", "share": 0.4, "nitrogen": 0}, "what": "one cell of amorphous Ti₀.₆Si₀.₄O₂", "formula": "Ti21O70Si14", "method": "Quenched from the melt with the learned potential PET-MAD, which also gave the vibrations, and relaxed with its cell in r²SCAN (our DFT code). The gap with vibrations is from one snapshot, so its difference from the gap at rest is noisy. A gap is at Γ. It passes over one filled level for every 20 anions, and up to as many empty ones that are spread over fewer than ten atoms. The optical permittivity is from r²SCAN in VASP.", "check_against_measurements": {"summary": "This method failed its check, against internal photoemission from one group on 12 channels and photoemission from seven groups on silicon. Between channels, a change in the insulator's conduction edge over the channel's valence edge was 0.68 eV off (root mean square), where 0.5 was allowed and predicting no change gives 0.70. A change of insulator was 0.69 eV off for electrons, against 0.64, and 0.87 for holes, against 0.92. Without silica, both were about twice as far off as predicting no change. Against internal photoemission, the conduction edges of insulators other than silica lay 0.5 eV too low on silicon, on average, and 0.5 eV too high on germanium. Barriers for holes were 0.7 eV too high on average, and Al₂O₃'s and HfO₂'s on silicon 0.9 to 2.3 eV too high. Nine of the alloy channels weren't compared, SiGe among them. The channel's gap, which the barrier for electrons subtracts, is unchecked, as are the density, the permittivity and the bonds.", "properties": {}}, "caveats": ["By our own rule, a cell is partly crystallised if its cations' strongest Bragg peak is over half a perfect crystal's. Glassy ones have 0.15 to 0.4 of it, and some lie between.", "The hybrid's gaps of these glasses can miss those of real films by about 2 eV either way. Silica's is 9.9 eV against a measured 8.9 (Afanas'ev and Stesmans, 2000)."], "quench_ps": 13.8, "partly_crystallised": false, "density_g_cm3": 2.748, "optical_permittivity_zz": 3.315, "gap_ev": {"r2scan": 3.663, "hse06": 4.891, "dielectric_dependent_pbe0": 6.19, "dielectric_dependent_pbe0_with_vibrations": 6.011}, "cations": {"Si": {"anions_around": 4.0, "median_bond_angstrom": 1.624}, "Ti": {"anions_around": 4.952, "median_bond_angstrom": 1.848}}, "largest_force_left_ev_angstrom": 0.042, "structure_from_learned_potential": {"lattice_angstrom": [[11.452, 0.0, 0.0], [0.0, 11.452, 0.0], [0.0, 0.0, 11.452]], "sites_fractional": [["O", 0.526, 0.7374, 0.0074], ["O", 0.5093, 0.7855, 0.3834], ["O", 0.1036, 0.8259, 0.4192], ["O", 0.8144, 0.38, 0.5073], ["O", 0.9395, 0.5053, 0.7084], ["O", 0.3208, 0.3944, 0.9368], ["Si", 0.2234, 0.4211, 0.0386], ["Ti", 0.6064, 0.315, 0.0694], ["Ti", 0.7738, 0.9773, 0.5643], ["Si", 0.2083, 0.7735, 0.3433], ["Si", 0.941, 0.687, 0.0083], ["Si", 0.4325, 0.6658, 0.3813], ["Ti", 0.0073, 0.4331, 0.8492], ["O", 0.1287, 0.577, 0.827], ["O", 0.4972, 0.2469, 0.1597], ["O", 0.5503, 0.4561, 0.6484], ["Ti", 0.8865, 0.2139, 0.148], ["O", 0.2922, 0.8774, 0.2852], ["O", 0.4854, 0.577, 0.4749], ["Ti", 0.4517, 0.0017, 0.6297], ["O", 0.8095, 0.0812, 0.1823], ["O", 0.6824, 0.9427, 0.9983], ["Ti", 0.7975, 0.9187, 0.8908], ["Si", 0.4319, 0.4874, 0.5704], ["O", 0.8896, 0.7653, 0.7226], ["O", 0.9194, 0.9243, 0.5225], ["O", 0.942, 0.9415, 0.3005], ["O", 0.4107, 0.9357, 0.9498], ["O", 0.3178, 0.2166, 0.3565], ["O", 0.7114, 0.6223, 0.6785], ["Ti", 0.9931, 0.6427, 0.74], ["Ti", 0.6004, 0.3166, 0.7859], ["O", 0.1538, 0.6939, 0.2405], ["Ti", 0.884, 0.1514, 0.7884], ["O", 0.11, 0.3771, 0.7269], ["O", 0.0787, 0.7094, 0.0265], ["O", 0.6487, 0.2748, 0.3661], ["O", 0.4368, 0.2939, 0.7691], ["Si", 0.345, 0.2434, 0.4928], ["O", 0.0425, 0.1048, 0.771], ["O", 0.2526, 0.3257, 0.14], ["O", 0.029, 0.177, 0.0712], ["O", 0.4323, 0.6135, 0.2489], ["Ti", 0.6078, 0.1337, 0.441], ["O", 0.3153, 0.7516, 0.818], ["O", 0.9035, 0.0593, 0.923], ["O", 0.8876, 0.6484, 0.1342], ["Si", 0.6085, 0.5522, 0.741], ["O", 0.5137, 0.6394, 0.7926], ["O", 0.3328, 0.5426, 0.651], ["Si", 0.3372, 0.273, 0.8669], ["O", 0.5573, 0.467, 0.071], ["O", 0.3495, 0.0484, 0.7509], ["Ti", 0.4346, 0.9233, 0.361], ["O", 0.695, 0.8137, 0.8159], ["O", 0.9031, 0.2867, 0.2862], ["O", 0.3087, 0.0648, 0.1549], ["O", 0.5135, 0.0593, 0.3377], ["O", 0.3735, 0.9463, 0.505], ["O", 0.8839, 0.8118, 0.9696], ["Si", 0.7511, 0.7566, 0.6978], ["O", 0.7506, 0.8549, 0.2116], ["O", 0.9278, 0.2931, 0.8665], ["O", 0.6112, 0.2471, 0.9239], ["O", 0.7692, 0.1542, 0.5186], ["O", 0.6505, 0.4577, 0.8379], ["Ti", 0.2349, 0.6403, 0.7311], ["Ti", 0.3469, 0.2126, 0.2013], ["Ti", 0.624, 0.8406, 0.1034], ["Ti", 0.081, 0.1193, 0.9338], ["O", 0.093, 0.4107, 0.9884], ["O", 0.4916, 0.8747, 0.7166], ["Si", 0.1901, 0.6801, 0.1045], ["Ti", 0.3493, 0.9195, 0.108], ["O", 0.2008, 0.0144, 0.9451], ["Si", 0.8187, 0.2658, 0.588], ["O", 0.7294, 0.9973, 0.3885], ["Si", 0.8066, 0.9728, 0.2725], ["O", 0.1181, 0.6966, 0.6467], ["O", 0.7685, 0.5213, 0.3084], ["O", 0.3805, 0.3791, 0.5003], ["Si", 0.9654, 0.8524, 0.4099], ["O", 0.947, 0.228, 0.6347], ["O", 0.6479, 0.678, 0.1757], ["Ti", 0.4645, 0.7839, 0.8417], ["O", 0.9248, 0.5904, 0.9069], ["O", 0.799, 0.0175, 0.7319], ["O", 0.7165, 0.8309, 0.5842], ["O", 0.3799, 0.1634, 0.9484], ["O", 0.8888, 0.7354, 0.377], ["O", 0.4952, 0.9024, 0.1755], ["Ti", 0.7992, 0.6697, 0.2604], ["O", 0.7595, 0.3064, 0.1095], ["O", 0.2982, 0.6951, 0.4198], ["O", 0.2505, 0.5541, 0.0813], ["Ti", 0.117, 0.2342, 0.6835], ["Ti", 0.519, 0.611, 0.1155], ["Si", 0.3333, 0.0403, 0.8899], ["O", 0.2865, 0.7783, 0.0761], ["O", 0.2306, 0.2156, 0.573], ["O", 0.4612, 0.1719, 0.5359], ["O", 0.2047, 0.2195, 0.8382], ["O", 0.6035, 0.0257, 0.5744], ["O", 0.7401, 0.2632, 0.7102], ["Ti", 0.7785, 0.3676, 0.3529]]}, "structure_after_r2scan": {"lattice_angstrom": [[11.119, -0.122, 0.473], [-0.122, 11.532, -0.068], [0.473, -0.068, 11.889]], "sites_fractional": [["O", 0.534, 0.7422, 0.0173], ["O", 0.5119, 0.778, 0.361], ["O", 0.0947, 0.8131, 0.4193], ["O", 0.8331, 0.3743, 0.5074], ["O", 0.9302, 0.4933, 0.7511], ["O", 0.3262, 0.3905, 0.9265], ["Si", 0.2208, 0.4211, 0.0281], ["Ti", 0.6145, 0.3132, 0.0618], ["Ti", 0.7627, 0.9754, 0.5649], ["Si", 0.2038, 0.7687, 0.3352], ["Si", 0.9462, 0.7101, 0.0298], ["Si", 0.4312, 0.6582, 0.3608], ["Ti", 0.0407, 0.4093, 0.8261], ["O", 0.1252, 0.5643, 0.8268], ["O", 0.4939, 0.2491, 0.152], ["O", 0.5231, 0.4871, 0.6411], ["Ti", 0.8877, 0.2162, 0.1524], ["O", 0.291, 0.8808, 0.2899], ["O", 0.4783, 0.5713, 0.4503], ["Ti", 0.4468, 0.9588, 0.6403], ["O", 0.8131, 0.0843, 0.2043], ["O", 0.6881, 0.9465, 0.0024], ["Ti", 0.8046, 0.9081, 0.8905], ["Si", 0.4131, 0.5124, 0.5634], ["O", 0.8649, 0.7765, 0.7657], ["O", 0.9156, 0.9278, 0.5214], ["O", 0.9469, 0.9376, 0.3031], ["O", 0.4063, 0.9401, 0.9575], ["O", 0.3252, 0.2471, 0.3488], ["O", 0.6995, 0.6294, 0.6986], ["Ti", 0.9711, 0.6399, 0.7838], ["Ti", 0.6132, 0.2943, 0.7878], ["O", 0.149, 0.6945, 0.2345], ["Ti", 0.8979, 0.1305, 0.7596], ["O", 0.1287, 0.3725, 0.6938], ["O", 0.0902, 0.728, 0.0269], ["O", 0.6737, 0.2703, 0.3576], ["O", 0.4519, 0.2797, 0.7624], ["Si", 0.3518, 0.2633, 0.4807], ["O", 0.0577, 0.0836, 0.7417], ["O", 0.2468, 0.3331, 0.1302], ["O", 0.0181, 0.1735, 0.0559], ["O", 0.4365, 0.6026, 0.2339], ["Ti", 0.6115, 0.1393, 0.4407], ["O", 0.3042, 0.7521, 0.852], ["O", 0.9063, 0.0447, 0.8992], ["O", 0.9035, 0.6649, 0.1552], ["Si", 0.5862, 0.5489, 0.7445], ["O", 0.4969, 0.6238, 0.8282], ["O", 0.3194, 0.5957, 0.6331], ["Si", 0.3398, 0.2683, 0.8583], ["O", 0.5779, 0.4652, 0.0546], ["O", 0.3596, 0.0309, 0.7587], ["Ti", 0.4343, 0.9178, 0.3681], ["O", 0.6593, 0.8251, 0.8296], ["O", 0.9163, 0.3085, 0.272], ["O", 0.3032, 0.0722, 0.1577], ["O", 0.5158, 0.0535, 0.3505], ["O", 0.3716, 0.924, 0.5122], ["O", 0.8807, 0.8277, 0.9947], ["Si", 0.7301, 0.7649, 0.7186], ["O", 0.7488, 0.8588, 0.2198], ["O", 0.9671, 0.2585, 0.8455], ["O", 0.6204, 0.2387, 0.9237], ["O", 0.7678, 0.1529, 0.5206], ["O", 0.6392, 0.4438, 0.8135], ["Ti", 0.2261, 0.6645, 0.7478], ["Ti", 0.3362, 0.2243, 0.1961], ["Ti", 0.6346, 0.8445, 0.1075], ["Ti", 0.0657, 0.1231, 0.9154], ["O", 0.0925, 0.4021, 0.9769], ["O", 0.4776, 0.8306, 0.7128], ["Si", 0.1951, 0.685, 0.1014], ["Ti", 0.3562, 0.927, 0.1197], ["O", 0.1851, 0.0198, 0.933], ["Si", 0.8345, 0.2589, 0.5809], ["O", 0.7287, 0.9885, 0.4012], ["Si", 0.8089, 0.9707, 0.2821], ["O", 0.0956, 0.7297, 0.7036], ["O", 0.7637, 0.5259, 0.3152], ["O", 0.3456, 0.3969, 0.5221], ["Si", 0.9578, 0.8521, 0.4108], ["O", 0.9654, 0.2132, 0.6127], ["O", 0.6613, 0.6773, 0.1649], ["Ti", 0.4631, 0.7769, 0.8609], ["O", 0.9147, 0.6196, 0.933], ["O", 0.7933, 0.0136, 0.7225], ["O", 0.7108, 0.8297, 0.6031], ["O", 0.3706, 0.1631, 0.9409], ["O", 0.8679, 0.7418, 0.3868], ["O", 0.5025, 0.9163, 0.1756], ["Ti", 0.7916, 0.6746, 0.2702], ["O", 0.7674, 0.2963, 0.0973], ["O", 0.2915, 0.6874, 0.4], ["O", 0.2425, 0.5561, 0.0673], ["Ti", 0.1318, 0.2194, 0.6692], ["Ti", 0.5358, 0.6081, 0.1049], ["Si", 0.3291, 0.0351, 0.8939], ["O", 0.3022, 0.7804, 0.0873], ["O", 0.2465, 0.1918, 0.5576], ["O", 0.4833, 0.2178, 0.5068], ["O", 0.208, 0.2223, 0.8192], ["O", 0.5859, 0.029, 0.5819], ["O", 0.7648, 0.2557, 0.7096], ["Ti", 0.7934, 0.3764, 0.3591]]}, "run_times": ["r²SCAN and HSE06 on the channel's crystal in our DFT code (8 atoms): 279 s on 16 vCPUs (AMD EPYC).", "melt, quench and vibrations of the glass with PET-MAD, 6 runs (105 atoms): 3,016 to 3,149 s each on 4 vCPUs (AMD EPYC).", "r²SCAN relaxation of the glass in our DFT code, 6 runs (105 atoms): 225 to 812 s each on 16 vCPUs (AMD EPYC, Intel Xeon).", "levels of the glass in our DFT code, once with HSE06 and twice with dielectric-dependent PBE0, 6 runs (105 atoms): 251 to 456 s each on 16 vCPUs (AMD EPYC, Intel Xeon).", "melt and quench of the insulator on the channel with PET-MAD, 10 runs (250 atoms): 1,207 to 1,949 s each on 16 vCPUs (AMD EPYC).", "r²SCAN relaxation of the stack in our DFT code, 10 runs (250 atoms): 204 to 811 s each on 16 vCPUs (AMD EPYC, Intel Xeon)."]}